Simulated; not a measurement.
{"formula": "Mg2Rh3Ga2", "space_group": "C2/m", "property": "relaxed structure and formation energy", "method": {"name": "r²SCAN", "program": "dft", "known_error": "On alloys and other crystals with few anions or none in our tests, it missed measured formation enthalpies by 0.05 eV per atom and volumes by 1.5% on average. Its competing phases and elements may have used any of our builds. Put on one zero, their energies agreed within 0.13 meV per atom in nine of ten, but about one magnetic run in fifty ended in another state."}, "notes": ["A learned potential took the relaxation's first steps, and DFT finished it. No distortion of lower symmetry was looked for, except any that an order of spins or orbitals brings, so the crystal may be unstable against one.", "The hull is built from a list of measured and predicted phases of these elements, in the same method. Most of those were relaxed by a learned potential and then loosely by DFT, which in a few left the potential's cell as it was.", "In our tests the cohesive energies of 22 transition metals missed by 0.4 eV per atom on average, and a compound carries its elements' errors in proportion.", "The states at the Fermi level are averaged over about 0.1 eV.", "A label such as Rh1 counts that element's sites, in the structure's order.", "The formation energy is relative to hcp Mg, fcc Rh and α-Ga.", "Our list of phases has no other structure of this formula, so none was compared."], "values": {"formation_energy_eV_per_atom": -0.583, "energy_above_hull_meV_per_atom": 108, "cohesive_energy_eV_per_atom": 4.21, "band_gap_eV": 0.0, "states_at_fermi_level_per_eV_per_atom": 0.41, "unenhanced_sommerfeld_coefficient_mJ_per_K2_per_mol_of_atoms": 0.97, "density_g_per_cm3": 7.66, "volume_Å3_per_atom": 15.38, "magnetic_order": "none", "dimensions_of_bonding": 3, "is_polar": false, "nearest_neighbours_Å": {"Rh–Ga": 2.47, "Mg–Rh": 2.66}, "neighbours": {"Mg": "7 Rh at 2.66 to 2.78 Å, 3 Ga (2 at 2.94 and 1 at 3.00 Å) and 3 Mg (2 at 3.08 and 1 at 3.13 Å)", "Rh1": "2 Ga at 2.48 Å, 6 Mg (2 at 2.66 and 4 at 2.67 Å) and 6 Rh (4 at 3.11 and 2 at 3.17 Å)", "Rh2": "4 Ga (1 at 2.47, 1 at 2.57 and 2 at 2.59 Å), 4 Mg (1 at 2.68, 2 at 2.70 and 1 at 2.78 Å) and 4 Rh (2 at 3.11 and 2 at 3.17 Å)", "Ga": "5 Rh at 2.47 to 2.59 Å, 2 Ga at 2.72 Å and 3 Mg (2 at 2.94 and 1 at 3.00 Å)"}, "lowest_mixture_of_other_formulas": [{"formula": "MgRh3Ga2", "space_group": "P-3m1", "share_of_atoms": 0.623, "formation_energy_eV_per_atom": -0.778, "structure_is_by_analogy": true}, {"formula": "Mg8Rh5Ga4", "space_group": "C2/m", "share_of_atoms": 0.221, "formation_energy_eV_per_atom": -0.543, "structure_is_from": "our own calculations"}, {"formula": "Mg3Rh2Ga", "space_group": "Fd-3m", "share_of_atoms": 0.156, "formation_energy_eV_per_atom": -0.551, "structure_is_by_analogy": true}], "energy_above_that_mixture_meV_per_atom": 108}, "structure": {"cell": {"a": 7.556, "b": 4.335, "c": 7.534, "beta": 119.22}, "sites": [["Mg", "4i", 0.3981, 0, 0.1378], ["Rh", "2a", 0, 0, 0], ["Rh", "4i", 0.1997, 0, 0.7151], ["Ga", "4i", 0.176, 0, 0.3763]], "relaxed_in": "r²SCAN", "before_relaxation": {"source": "a calculated one from the Alexandria database", "space_group": "C2/m", "cell": {"a": 7.615, "b": 4.384, "c": 7.611, "beta": 119.33}, "sites": [["Mg", "4i", 0.3985, 0, 0.1372], ["Rh", "2a", 0, 0, 0], ["Rh", "4i", 0.1988, 0, 0.715], ["Ga", "4i", 0.1784, 0, 0.3767]]}}, "notes_on_the_results": {"notes": ["No lower state came from starting with parallel spins."]}, "run_times": {"relaxation_and_ground_state": ["The learned potential PET-MAD, first guess at the structure, which DFT may not use (7 atoms): 14 s on 4 vCPUs (AMD EPYC).", "r²SCAN single point, 4 runs (7 atoms): from 10 s (288 k-points, light settings) to 30 s (288 k-points, spin-polarised, light settings) on 4 vCPUs (Intel Xeon), summing to 79 s.", "r²SCAN single point (7 atoms, 980 k-points): 23 s on 16 vCPUs (Intel Xeon).", "r²SCAN relaxation, 2 runs (7 atoms): 13 s (375 k-points, 6 steps) and 25 s (980 k-points, 4 steps) on 16 vCPUs (Intel Xeon).", "r²SCAN single point with band energies (7 atoms, 405 k-points, bands at 578 k-points): 14 s on 16 vCPUs (Intel Xeon).", "Together these used 26 vCPU-minutes."]}}